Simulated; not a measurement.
{"formula": "Rh6Ga5", "space_group": "Immm", "property": "Bader charges", "method": {"name": "r²SCAN, with Bader's analysis of the density", "program": "our DFT code", "known_error": "In our tests on over 100 crystals, our DFT code's and VASP's mean charges of an element differed by 0.01 e in the median, and by about 0.3 e at most, in perchlorates, where our DFT code's match a calculation with all the electrons."}, "notes": ["Sites are numbered by element in the order of the structure's list, and are given only where an element's atoms differ by 0.05 e or more.", "A Bader charge is not an oxidation state: in a salt it's usually smaller, and in an alloy it also counts how the atoms share the space.", "Our own script averages the atoms' charges, and gives any maximum of the density on a bond between two like atoms of a non-metal or metalloid to those atoms.", "Electrons between the atoms, as in an electride, count as an atom's unless the density has a maximum there."], "structure": {"cell": {"a": 4.184, "b": 5.918, "c": 12.565}, "sites": [["Rh", "4g", 0, 0.2498, 0], ["Rh", "8l", 0, 0.25, 0.3325], ["Ga", "2b", 0, 0.5, 0.5], ["Ga", "4i", 0, 0, 0.1663], ["Ga", "4j", 0.5, 0, 0.339]], "relaxed_in": "r²SCAN", "starting_structure": "a calculated one from the Alexandria database"}, "values": {"mean_charges_e": {"Rh": -0.55, "Ga": 0.66}, "charges_of_unlike_sites_e": {"Rh1": -0.5, "Rh2": -0.57}, "mean_basin_volumes_Å3": {"Rh": 17.0, "Ga": 10.7}}, "ground_state": {"method": "r²SCAN", "program": "our DFT code", "energy_above_hull_meV_per_atom": 8, "magnetic_order": "none"}, "run_times": {"this_property": ["Our DFT code, r²SCAN single point with Bader charges (11 atoms, 560 k-points): 40 s on 4 vCPUs (AMD EPYC)."]}}